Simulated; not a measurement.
{"formula": "Ni2AuTe3", "space_group": "P-3m1", "property": "Mössbauer parameters", "of": {"nucleus": "197Au"}, "method": {"name": "r²SCAN", "program": "dft", "known_error": "Those of linear gold(I) were 11 to 38% too small, and those of square-planar gold(III) up to 1.9 mm/s off, most of all where the measured one is near zero."}, "notes": ["Spin–orbit coupling is left out, which can move the gradients at and beside Au and Te. In our tests it moved some heavy elements' by next to nothing, and Bi's in Bi₂Se₃ by over half."], "structure": {"cell": {"a": 7.603, "c": 5.146}, "sites": [["Ni", "1a", 0, 0, 0], ["Ni", "3e", 0.5, 0, 0], ["Au", "2d", "1/3", "2/3", 0.3114], ["Te", "6i", 0.1747, 0.8253, 0.7592]], "relaxed_in": "r²SCAN", "starting_structure": "a calculated one from the Alexandria database"}, "values": {"sites": {"Au": {"isomer_shift_mm_per_s": null, "quadrupole_splitting_mm_per_s": -0.57, "Vzz_1e21_V_per_m2": -5.35, "asymmetry": 0, "Vzz_axis": "along c"}}}, "ground_state": {"method": "r²SCAN", "program": "dft", "energy_above_hull_meV_per_atom": 79, "magnetic_order": "none"}, "notes_on_the_results": {"notes": ["The parameters are for atoms at rest. Velocities are for the γ ray of 77.3 keV. The splitting has the sign of eQVzz, for the ground level's tabulated quadrupole moment Q of +547 mb (Stone, IAEA, INDC(NDS)-0833, 2021).", "At Au the isomer shift comes out as +1.19 mm/s.", "By Löwdin's projections in the DFT code, Au's d orbitals hold 9.78 electrons, and dxy + dx²−y² − (dxz + dyz)/2 − dz² is +0.02, with z along the axis of Vzz. These counts move charge from anions to cations, so they compare only between sites with like neighbours, and to about 0.03 electron. A positive imbalance makes Vzz more positive, but uneven p orbitals, which aren't counted, often outweigh it.", "The isomer shift is against a source in Pt, from the density at the nucleus by a straight line that is fitted to the measured shifts of 12 sites. It misses those by nearly a fifth of their range, so the shift isn't given as a value."]}, "run_times": {"this_property": ["r²SCAN single point with electric field gradients (12 atoms, 975 k-points): 2.0 min on 4 vCPUs (Intel Xeon).", "r²SCAN single point with electric field gradients on a coarser k-mesh as a check (12 atoms, 480 k-points): 1.9 min on 4 vCPUs (Intel Xeon).", "r²SCAN single point (12 atoms, 480 k-points): 10 s on 16 vCPUs (AMD EPYC).", "Together these used 18 vCPU-minutes."]}}